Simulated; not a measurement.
{"formula": "CsK2LaBr6", "space_group": "R3", "property": "refractive index and optical absorption", "method": {"name": "r²SCAN+rVV10 by independent particles, moved to HSE06's gap, without excitons, local fields, phonons or spin–orbit coupling", "program": "dft", "known_error": "In our tests on 54 crystals with direct gaps over 1.2 eV, it missed the refractive index measured below the gap by 3% on average, while Abbe numbers were about a quarter too high, and absorption near the edge was often only half the measured."}, "notes": ["r²SCAN+rVV10 misplaces the f levels of La, so the transitions from or to them are unreliable.", "The onsets rest on HSE06's gap, which is too narrow in such halides, and leave out excitons, which lower a real edge and so take back part of that error. In our tests on five, that gap lay from 1.5 eV under the measured edge of absorption to 0.3 above it.", "Coordinates of k are in the reciprocal axes of the conventional cell.", "The remaining notes are on the crystal's structure and ground state.", "The gap of a halide in r²SCAN+rVV10 is typically 25 to 35% too narrow, by our tests."], "caution": "Some of these results are doubtful; see the notes after them.", "values": {"refractive_index_at_long_wavelengths": 1.63, "electronic_permittivity": 2.67, "refractive_index_at_589_nm": 1.66, "birefringence_at_long_wavelengths": 0.001, "birefringence_at_589_nm": 0.001, "abbe_number": 37, "onset_of_direct_absorption_at_1_per_μm_eV": 5.89, "onset_above_band_gap_eV": 0.07, "onset_of_direct_absorption_at_10_per_μm_eV": 5.95, "direct_absorption_at_589_nm_per_μm": 0, "efficiency_of_an_ideal_solar_cell_0.5_μm_thick_by_direct_absorption_percent": 0.0}, "structure": {"cell": {"a": 8.214, "c": 21.288}, "sites": [["Cs", "3a", 0, 0, 0], ["K", "3a", 0, 0, 0.2069], ["K", "3a", 0, 0, 0.7278], ["La", "3a", 0, 0, 0.524], ["Br", "9b", 0.0396, 0.3473, 0.1187], ["Br", "9b", 0.0871, 0.7157, 0.2806]], "relaxed_in": "r²SCAN+rVV10", "starting_structure": "a calculated one from the Alexandria database"}, "ground_state": {"method": "r²SCAN+rVV10", "program": "dft", "energy_above_hull_meV_per_atom": 72, "magnetic_order": "none"}, "notes_on_the_results": {"notes": ["Every transition is moved up by 1.31 eV, which makes the least direct gap 5.86 eV, as in HSE06. The band gap in HSE06 is 5.81 eV, and without phonons nothing is absorbed between the two.", "The transition across r²SCAN+rVV10's least direct gap, at a point near k = (0, 0.4, 0.6), is forbidden or nearly so: its Kane energy 2|p|²/m is under 0.01 eV. The first transition at that point whose mean Kane energy is 1 eV or more lies 1.17 eV higher. But absorption is strong just above that gap, so the transition across the least direct gap doesn't describe the edge.", "The polarisations' onsets lie close together: their spread, from where one reaches 1 per μm to where all do, is 0.02 eV.", "Up to 13 eV, the mean ε₂, smoothed by 0.1 eV, has peaks of 0.94 at 6.1 eV, 4.1 at 7.1 eV and 3.7 at 8.9 eV.", "Spin–orbit coupling, which is left out, narrows the least direct gap by 0.13 eV, and may move the onsets by as much."]}, "run_times": {"this_property": ["HSE06 single point with band energies (10 atoms, 16 k-points, bands at 3 k-points): 25 s on 16 vCPUs (Intel Xeon).", "r²SCAN+rVV10 single point with independent-particle optics (10 atoms, 50 k-points, 121 bands, k·p interpolation between the k-points): 40 s on 4 vCPUs (Intel Xeon).", "r²SCAN+rVV10 single point with independent-particle optics (10 atoms, 50 k-points, 1 k-point for the optics, 49 empty bands): 52 s on 4 vCPUs (Intel Xeon).", "Together these used 13 vCPU-minutes."]}}